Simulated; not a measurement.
{"material": "amorphous La₀.₇Lu₀.₃O₁.₀₉N₀.₂₇ on 4H-SiC", "family": "amorphous insulators on GaN and silicon carbide", "design": {"channel": "4H-SiC", "host": "La", "guest": "Lu", "share": 0.3, "nitrogen": 0.2}, "what": "one periodic stack of partly crystallised La₀.₇Lu₀.₃O₁.₀₉N₀.₂₇ and 4H-SiC(0001), with two interfaces", "formula": "La25Lu11C120H24N12O48Si120", "method": "Quenched from the melt with the learned potential PET-MAD, and partly relaxed in r²SCAN with the channel's inner planes held. The barriers use this stack's line-up, HSE06 edges for the channel, and dielectric-dependent PBE0 edges for the vibrating glass. The channel is two mirrored halves, whose backs are capped with hydrogen and face each other across a gap.", "check_against_measurements": {"summary": "Barriers for holes were compared with 18 photoemission values from three groups, mostly of simple oxides on GaN. A change of insulator within one group's values was 0.63 eV off, against 1.03 eV for predicting no change, but among the metal oxides alone it was hardly better than predicting no change. Barriers for electrons failed the same check (1.6 eV off, no better than no change), and oxynitrides, the interface's own dipole and the other properties are unchecked.", "properties": {"barrier for holes": {"bar": "missed, with an error in a change of 0.63 eV, where 0.5 was allowed and predicting no change gives 1.03", "least_change_taken_as_resolved": "0.65 eV"}}, "failed": {"barrier for electrons": "an error in a change of 1.63 eV, against a bar of 0.50 and 1.60 for predicting no change"}}, "known_limit": "Against 12 measured cases on GaN and SiC, ten of this method's conduction edges were within about 0.8 eV, as often high as low. MgO's was about 3 eV too low, and that of an oxide of Al and Ti 1.5 eV too high. So a change in the barrier for electrons between insulators was no better than predicting none.", "caveats": ["By our own rule, a cell is partly crystallised if its cations' strongest Bragg peak is over half a perfect crystal's. Glassy ones have 0.15 to 0.4 of it, and some lie between.", "The hybrid's gaps of these glasses can miss those of real films by about 2 eV either way. Silica's is 9.9 eV against a measured 8.9 (Afanas'ev and Stesmans, 2000), and MgO's barriers on GaN are 2.3 eV for holes and 0.1 for electrons, against a measured 1.2 and 2.8 (Supardan and colleagues, 2019)."], "caution": "Some of these results are doubtful; see the notes after them.", "quench_ps": 13.8, "partly_crystallised": true, "strongest_bragg_peak_of_the_cations": 0.623, "barriers_ev": {"electrons": -0.733, "holes": 1.097}, "r2scan_gap_at_one_k_point_ev": 1.576, "largest_force_left_ev_angstrom": 0.103, "structure_from_learned_potential": {"lattice_angstrom": [[9.228, 5.328, 0.0], [-9.228, 5.328, 0.0], [0.0, 0.0, 46.177]], "sites_fractional": [["Si", 0.996, 0.5055, 0.5927], ["Si", 0.1652, 0.837, 0.5932], ["Si", 0.0047, 0.0066, 0.5951], ["Si", 0.1686, 0.3346, 0.5923], ["Si", 0.3295, 0.6657, 0.5941], ["Si", 0.3368, 0.1645, 0.5921], ["Si", 0.5024, 0.4957, 0.5937], ["Si", 0.6638, 0.8325, 0.5966], ["Si", 0.4969, 0.9961, 0.5929], ["Si", 0.6646, 0.3277, 0.5935], ["Si", 0.8345, 0.6724, 0.5938], ["Si", 0.8414, 0.1734, 0.5938], ["C", 0.1659, 0.6694, 0.58], ["C", 0.3331, 0.9978, 0.5787], ["C", 0.169, 0.168, 0.5795], ["C", 0.3365, 0.5018, 0.5804], ["C", 0.4986, 0.8304, 0.5804], ["C", 0.5016, 0.3319, 0.5791], ["C", 0.6661, 0.6681, 0.581], ["C", 0.8336, 0.0004, 0.582], ["C", 0.6682, 0.1638, 0.5802], ["C", 0.8284, 0.5012, 0.5799], ["C", 0.9997, 0.8374, 0.58], ["C", 0.0031, 0.3395, 0.5794], ["Si", 0.1668, 0.6673, 0.539], ["Si", 0.3331, 0.9993, 0.5385], ["Si", 0.1666, 0.1664, 0.5389], ["Si", 0.3342, 0.5006, 0.5392], ["Si", 0.5, 0.8325, 0.5394], ["Si", 0.5005, 0.3334, 0.5387], ["Si", 0.6665, 0.6672, 0.5396], ["Si", 0.833, 0.9995, 0.54], ["Si", 0.667, 0.1661, 0.5391], ["Si", 0.832, 0.5003, 0.539], ["Si", 0.9998, 0.8343, 0.5391], ["Si", 0.0003, 0.3344, 0.5388], ["C", 0.1667, 0.5, 0.5254], ["C", 0.3333, 0.8333, 0.5254], ["C", 0.1667, 1.0, 0.5254], ["C", 0.3333, 0.3333, 0.5254], ["C", 0.5, 0.6667, 0.5254], ["C", 0.5, 0.1667, 0.5254], ["C", 0.6667, 0.5, 0.5254], ["C", 0.8333, 0.8333, 0.5254], ["C", 0.6667, 1.0, 0.5254], ["C", 0.8333, 0.3333, 0.5254], ["C", 0.0, 0.6667, 0.5254], ["C", 0.0, 0.1667, 0.5254], ["Si", 0.1667, 0.5, 0.4844], ["Si", 0.3333, 0.8333, 0.4844], ["Si", 0.1667, 1.0, 0.4844], ["Si", 0.3333, 0.3333, 0.4844], ["Si", 0.5, 0.6667, 0.4844], ["Si", 0.5, 0.1667, 0.4844], ["Si", 0.6667, 0.5, 0.4844], ["Si", 0.8333, 0.8333, 0.4844], ["Si", 0.6667, 1.0, 0.4844], ["Si", 0.8333, 0.3333, 0.4844], ["Si", 0.0, 0.6667, 0.4844], ["Si", 0.0, 0.1667, 0.4844], ["C", 0.1667, 0.6667, 0.4708], ["C", 0.3333, 0.0, 0.4708], ["C", 0.1667, 0.1667, 0.4708], ["C", 0.3333, 0.5, 0.4708], ["C", 0.5, 0.8333, 0.4708], ["C", 0.5, 0.3333, 0.4708], ["C", 0.6667, 0.6667, 0.4708], ["C", 0.8333, 0.0, 0.4708], ["C", 0.6667, 0.1667, 0.4708], ["C", 0.8333, 0.5, 0.4708], ["C", 0.0, 0.8333, 0.4708], ["C", 0.0, 0.3333, 0.4708], ["Si", 0.1667, 0.6667, 0.4299], ["Si", 0.3333, 0.0, 0.4299], ["Si", 0.1667, 0.1667, 0.4299], ["Si", 0.3333, 0.5, 0.4299], ["Si", 0.5, 0.8333, 0.4299], ["Si", 0.5, 0.3333, 0.4299], ["Si", 0.6667, 0.6667, 0.4299], ["Si", 0.8333, 0.0, 0.4299], ["Si", 0.6667, 0.1667, 0.4299], ["Si", 0.8333, 0.5, 0.4299], ["Si", 0.0, 0.8333, 0.4299], ["Si", 0.0, 0.3333, 0.4299], ["C", 1.0, 0.5, 0.4164], ["C", 0.1667, 0.8333, 0.4164], ["C", 0.0, 0.0, 0.4164], ["C", 0.1667, 0.3333, 0.4164], ["C", 0.3333, 0.6667, 0.4164], ["C", 0.3333, 0.1667, 0.4164], ["C", 0.5, 0.5, 0.4164], ["C", 0.6667, 0.8333, 0.4164], ["C", 0.5, 1.0, 0.4164], ["C", 0.6667, 0.3333, 0.4164], ["C", 0.8333, 0.6667, 0.4164], ["C", 0.8333, 0.1667, 0.4164], ["Si", 1.0, 0.5, 0.3754], ["Si", 0.1667, 0.8333, 0.3754], ["Si", 0.0, 0.0, 0.3754], ["Si", 0.1667, 0.3333, 0.3754], ["Si", 0.3333, 0.6667, 0.3754], ["Si", 0.3333, 0.1667, 0.3754], ["Si", 0.5, 0.5, 0.3754], ["Si", 0.6667, 0.8333, 0.3754], ["Si", 0.5, 1.0, 0.3754], ["Si", 0.6667, 0.3333, 0.3754], ["Si", 0.8333, 0.6667, 0.3754], ["Si", 0.8333, 0.1667, 0.3754], ["C", 0.1667, 0.6667, 0.3617], ["C", 0.3333, 0.0, 0.3617], ["C", 0.1667, 0.1667, 0.3617], ["C", 0.3333, 0.5, 0.3617], ["C", 0.5, 0.8333, 0.3617], ["C", 0.5, 0.3333, 0.3617], ["C", 0.6667, 0.6667, 0.3617], ["C", 0.8333, 0.0, 0.3617], ["C", 0.6667, 0.1667, 0.3617], ["C", 0.8333, 0.5, 0.3617], ["C", 0.0, 0.8333, 0.3617], ["C", 0.0, 0.3333, 0.3617], ["H", 0.1667, 0.6667, 0.3385], ["H", 0.3333, 0.0, 0.3385], ["H", 0.1667, 0.1667, 0.3385], ["H", 0.3333, 0.5, 0.3385], ["H", 0.5, 0.8333, 0.3385], ["H", 0.5, 0.3333, 0.3385], ["H", 0.6667, 0.6667, 0.3385], ["H", 0.8333, 0.0, 0.3385], ["H", 0.6667, 0.1667, 0.3385], ["H", 0.8333, 0.5, 0.3385], ["H", 0.0, 0.8333, 0.3385], ["H", 0.0, 0.3333, 0.3385], ["Si", 0.009, 0.5038, 0.0006], ["Si", 0.1691, 0.836, 0.0002], ["Si", 0.0022, 0.0054, 0.9992], ["Si", 0.1672, 0.3314, 0.9973], ["Si", 0.3351, 0.6653, 0.0016], ["Si", 0.3376, 0.1666, 0.9987], ["Si", 0.4998, 0.5019, 0.9996], ["Si", 0.6687, 0.8422, 0.9994], ["Si", 0.4979, 0.9987, 0.0017], ["Si", 0.6685, 0.3338, 0.004], ["Si", 0.8359, 0.6719, 0.9965], ["Si", 0.827, 0.1821, 0.9978], ["C", 0.1701, 0.6707, 0.0146], ["C", 0.3335, 0.0016, 0.0142], ["C", 0.1711, 0.1681, 0.0127], ["C", 0.3327, 0.4972, 0.0138], ["C", 0.5008, 0.8342, 0.0145], ["C", 0.501, 0.3357, 0.0135], ["C", 0.6689, 0.6709, 0.0121], ["C", 0.8353, 0.0104, 0.012], ["C", 0.6618, 0.1663, 0.0155], ["C", 0.8372, 0.5038, 0.0122], ["C", 1.0, 0.8354, 0.0127], ["C", 0.002, 0.3351, 0.0133], ["Si", 0.1673, 0.6673, 0.0549], ["Si", 0.3328, 0.0003, 0.0547], ["Si", 0.1675, 0.167, 0.0538], ["Si", 0.3328, 0.499, 0.0543], ["Si", 0.5003, 0.8333, 0.0549], ["Si", 0.4996, 0.3334, 0.0548], ["Si", 0.6674, 0.6679, 0.0536], ["Si", 0.834, 0.0025, 0.0536], ["Si", 0.6662, 0.1663, 0.0555], ["Si", 0.8341, 0.5011, 0.0543], ["Si", 0.9995, 0.8336, 0.0539], ["Si", 0.0007, 0.333, 0.054], ["C", 0.1667, 0.5, 0.068], ["C", 0.3333, 0.8333, 0.068], ["C", 0.1667, 1.0, 0.068], ["C", 0.3333, 0.3333, 0.068], ["C", 0.5, 0.6667, 0.068], ["C", 0.5, 0.1667, 0.068], ["C", 0.6667, 0.5, 0.068], ["C", 0.8333, 0.8333, 0.068], ["C", 0.6667, 1.0, 0.068], ["C", 0.8333, 0.3333, 0.068], ["C", 0.0, 0.6667, 0.068], ["C", 0.0, 0.1667, 0.068], ["Si", 0.1667, 0.5, 0.1091], ["Si", 0.3333, 0.8333, 0.1091], ["Si", 0.1667, 1.0, 0.1091], ["Si", 0.3333, 0.3333, 0.1091], ["Si", 0.5, 0.6667, 0.1091], ["Si", 0.5, 0.1667, 0.1091], ["Si", 0.6667, 0.5, 0.1091], ["Si", 0.8333, 0.8333, 0.1091], ["Si", 0.6667, 1.0, 0.1091], ["Si", 0.8333, 0.3333, 0.1091], ["Si", 0.0, 0.6667, 0.1091], ["Si", 0.0, 0.1667, 0.1091], ["C", 0.1667, 0.6667, 0.1227], ["C", 0.3333, 0.0, 0.1227], ["C", 0.1667, 0.1667, 0.1227], ["C", 0.3333, 0.5, 0.1227], ["C", 0.5, 0.8333, 0.1227], ["C", 0.5, 0.3333, 0.1227], ["C", 0.6667, 0.6667, 0.1227], ["C", 0.8333, 0.0, 0.1227], ["C", 0.6667, 0.1667, 0.1227], ["C", 0.8333, 0.5, 0.1227], ["C", 0.0, 0.8333, 0.1227], ["C", 0.0, 0.3333, 0.1227], ["Si", 0.1667, 0.6667, 0.1636], ["Si", 0.3333, 0.0, 0.1636], ["Si", 0.1667, 0.1667, 0.1636], ["Si", 0.3333, 0.5, 0.1636], ["Si", 0.5, 0.8333, 0.1636], ["Si", 0.5, 0.3333, 0.1636], ["Si", 0.6667, 0.6667, 0.1636], ["Si", 0.8333, 0.0, 0.1636], ["Si", 0.6667, 0.1667, 0.1636], ["Si", 0.8333, 0.5, 0.1636], ["Si", 0.0, 0.8333, 0.1636], ["Si", 0.0, 0.3333, 0.1636], ["C", 1.0, 0.5, 0.1771], ["C", 0.1667, 0.8333, 0.1771], ["C", 0.0, 0.0, 0.1771], ["C", 0.1667, 0.3333, 0.1771], ["C", 0.3333, 0.6667, 0.1771], ["C", 0.3333, 0.1667, 0.1771], ["C", 0.5, 0.5, 0.1771], ["C", 0.6667, 0.8333, 0.1771], ["C", 0.5, 1.0, 0.1771], ["C", 0.6667, 0.3333, 0.1771], ["C", 0.8333, 0.6667, 0.1771], ["C", 0.8333, 0.1667, 0.1771], ["Si", 1.0, 0.5, 0.2181], ["Si", 0.1667, 0.8333, 0.2181], ["Si", 0.0, 0.0, 0.2181], ["Si", 0.1667, 0.3333, 0.2181], ["Si", 0.3333, 0.6667, 0.2181], ["Si", 0.3333, 0.1667, 0.2181], ["Si", 0.5, 0.5, 0.2181], ["Si", 0.6667, 0.8333, 0.2181], ["Si", 0.5, 1.0, 0.2181], ["Si", 0.6667, 0.3333, 0.2181], ["Si", 0.8333, 0.6667, 0.2181], ["Si", 0.8333, 0.1667, 0.2181], ["C", 0.1667, 0.6667, 0.2318], ["C", 0.3333, 0.0, 0.2318], ["C", 0.1667, 0.1667, 0.2318], ["C", 0.3333, 0.5, 0.2318], ["C", 0.5, 0.8333, 0.2318], ["C", 0.5, 0.3333, 0.2318], ["C", 0.6667, 0.6667, 0.2318], ["C", 0.8333, 0.0, 0.2318], ["C", 0.6667, 0.1667, 0.2318], ["C", 0.8333, 0.5, 0.2318], ["C", 0.0, 0.8333, 0.2318], ["C", 0.0, 0.3333, 0.2318], ["H", 0.1667, 0.6667, 0.2549], ["H", 0.3333, 0.0, 0.2549], ["H", 0.1667, 0.1667, 0.2549], ["H", 0.3333, 0.5, 0.2549], ["H", 0.5, 0.8333, 0.2549], ["H", 0.5, 0.3333, 0.2549], ["H", 0.6667, 0.6667, 0.2549], ["H", 0.8333, 0.0, 0.2549], ["H", 0.6667, 0.1667, 0.2549], ["H", 0.8333, 0.5, 0.2549], ["H", 0.0, 0.8333, 0.2549], ["H", 0.0, 0.3333, 0.2549], ["Lu", 0.179, 0.4981, 0.9354], ["O", 0.6606, 0.311, 0.6288], ["La", 0.3491, 0.3201, 0.9292], ["Lu", 0.6728, 0.7759, 0.7066], ["La", 0.2651, 0.2304, 0.6604], ["N", 0.1669, 0.3236, 0.9604], ["La", 0.3076, 0.8431, 0.6641], ["O", 0.5869, 0.5585, 0.6912], ["O", 0.5784, 0.2147, 0.7461], ["Lu", 0.0725, 0.2621, 0.7752], ["O", 0.4683, 0.7615, 0.6928], ["N", 0.1393, 0.2519, 0.8194], ["La", 0.0488, 0.3617, 0.8523], ["O", 0.3485, 0.1565, 0.6267], ["La", 0.9095, 0.5335, 0.7977], ["N", 0.2548, 0.85, 0.747], ["O", 0.8526, 0.9133, 0.9126], ["Lu", 0.0022, 0.8561, 0.6587], ["O", 0.4814, 0.4485, 0.8565], ["O", 0.8818, 0.5604, 0.744], ["O", 0.9838, 0.5185, 0.6276], ["La", 0.6439, 0.688, 0.9332], ["O", 0.7536, 0.0161, 0.7114], ["La", 0.4265, 0.6313, 0.8642], ["O", 0.1, 0.3361, 0.9002], ["N", 0.6557, 0.4267, 0.7964], ["O", 0.4757, 0.0491, 0.6903], ["La", 0.3063, 0.8406, 0.797], ["La", 0.5073, 0.9521, 0.7305], ["O", 0.561, 0.9677, 0.7836], ["O", 0.3526, 0.0925, 0.7971], ["O", 0.8727, 0.2921, 0.7838], ["La", 0.666, 0.3985, 0.8672], ["N", 0.0595, 0.3117, 0.7266], ["N", 0.1604, 0.0459, 0.6979], ["O", 0.8412, 0.6871, 0.6299], ["O", 0.4857, 0.9832, 0.6282], ["La", 0.8429, 0.3189, 0.7304], ["O", 0.626, 0.8577, 0.8704], ["O", 0.6078, 0.1784, 0.8402], ["N", 0.8406, 0.6728, 0.9591], ["O", 0.6662, 0.854, 0.9642], ["Lu", 0.8253, 0.8355, 0.8697], ["O", 0.1698, 0.3335, 0.6276], ["La", 0.9163, 0.1429, 0.9322], ["La", 0.676, 0.0994, 0.6597], ["O", 0.6467, 0.822, 0.6324], ["O", 0.1791, 0.8427, 0.9649], ["O", 0.5981, 0.3725, 0.9192], ["Lu", 0.6043, 0.0485, 0.8744], ["Lu", 0.6139, 0.194, 0.7945], ["La", 0.7437, 0.9011, 0.7827], ["O", 0.8653, 0.1951, 0.629], ["La", 0.3482, 0.8253, 0.9326], ["Lu", 0.0382, 0.7658, 0.7243], ["Lu", 0.4701, 0.6249, 0.6551], ["O", 0.0625, 0.7037, 0.6833], ["O", 0.8847, 0.8226, 0.7005], ["O", 0.6165, 0.7112, 0.7493], ["O", 0.8291, 0.8611, 0.8231], ["N", 0.441, 0.0223, 0.9037], ["O", 0.0213, 0.0202, 0.6308], ["O", 0.8182, 0.3375, 0.6818], ["La", 0.0818, 0.7098, 0.8646], ["O", 0.1586, 0.8449, 0.6286], ["La", 0.082, 0.9983, 0.818], ["O", 0.3177, 0.6595, 0.6303], ["N", 0.2266, 0.6174, 0.841], ["O", 0.0558, 0.9233, 0.8677], ["O", 0.0081, 0.0105, 0.9638], ["O", 0.3903, 0.5858, 0.913], ["O", 0.0283, 0.5153, 0.9656], ["La", 0.0347, 0.87, 0.9305], ["O", 0.4941, 0.9962, 0.9665], ["N", 0.3461, 0.3572, 0.7589], ["O", 0.4958, 0.4932, 0.9643], ["La", 0.3042, 0.5034, 0.7255], ["O", 0.508, 0.4835, 0.6294], ["Lu", 0.9822, 0.0702, 0.7178], ["La", 0.7378, 0.4906, 0.6606], ["La", 0.3922, 0.3356, 0.8114], ["O", 0.0769, 0.7729, 0.8126], ["O", 0.8161, 0.6457, 0.8882], ["La", 0.6165, 0.4776, 0.7493], ["O", 0.3608, 0.1722, 0.9632], ["O", 0.1002, 0.6499, 0.9126], ["O", 0.2838, 0.4548, 0.6787], ["O", 0.754, 0.2155, 0.9013], ["O", 0.3352, 0.6586, 0.9667], ["N", 0.7976, 0.22, 0.9626], ["La", 0.0548, 0.4147, 0.6587], ["La", 0.8551, 0.4897, 0.9337], ["N", 0.9929, 0.0359, 0.7643], ["Lu", 0.5849, 0.1738, 0.9367], ["La", 0.3062, 0.1143, 0.7419], ["O", 0.902, 0.4786, 0.8475]]}, "structure_after_r2scan": {"lattice_angstrom": [[9.228, 5.328, 0.0], [-9.228, 5.328, 0.0], [0.0, 0.0, 46.177]], "sites_fractional": [["Si", 0.9976, 0.5015, 0.5942], ["Si", 0.1634, 0.8347, 0.5928], ["Si", 0.9989, 0.0018, 0.5936], ["Si", 0.171, 0.3292, 0.5929], ["Si", 0.3303, 0.6626, 0.5932], ["Si", 0.3307, 0.1603, 0.5918], ["Si", 0.5013, 0.495, 0.5933], ["Si", 0.6633, 0.8319, 0.5952], ["Si", 0.4906, 0.9904, 0.5919], ["Si", 0.6631, 0.3298, 0.5944], ["Si", 0.835, 0.6721, 0.5942], ["Si", 0.839, 0.1674, 0.5938], ["C", 0.1649, 0.6664, 0.5805], ["C", 0.3301, 0.996, 0.5782], ["C", 0.1659, 0.1636, 0.5788], ["C", 0.3351, 0.4986, 0.58], ["C", 0.4973, 0.8284, 0.5795], ["C", 0.4991, 0.3293, 0.5796], ["C", 0.6662, 0.6664, 0.5808], ["C", 0.8306, 0.998, 0.5804], ["C", 0.6654, 0.1628, 0.5815], ["C", 0.8302, 0.4997, 0.5811], ["C", 0.9987, 0.8347, 0.5795], ["C", 0.0033, 0.3357, 0.5805], ["Si", 0.1664, 0.6666, 0.5392], ["Si", 0.3323, 0.999, 0.5382], ["Si", 0.1662, 0.1659, 0.5386], ["Si", 0.3338, 0.4999, 0.539], ["Si", 0.4997, 0.832, 0.5389], ["Si", 0.5001, 0.3328, 0.5389], ["Si", 0.6667, 0.6669, 0.5395], ["Si", 0.8324, 0.9992, 0.5394], ["Si", 0.6665, 0.1659, 0.5396], ["Si", 0.8325, 0.5, 0.5395], ["Si", 0.9996, 0.8337, 0.5389], ["Si", 0.0008, 0.3339, 0.5393], ["C", 0.1667, 0.5, 0.5254], ["C", 0.3333, 0.8333, 0.5254], ["C", 0.1667, 1.0, 0.5254], ["C", 0.3333, 0.3333, 0.5254], ["C", 0.5, 0.6667, 0.5254], ["C", 0.5, 0.1667, 0.5254], ["C", 0.6667, 0.5, 0.5254], ["C", 0.8333, 0.8333, 0.5254], ["C", 0.6667, 1.0, 0.5254], ["C", 0.8333, 0.3333, 0.5254], ["C", 0.0, 0.6667, 0.5254], ["C", 0.0, 0.1667, 0.5254], ["Si", 0.1667, 0.5, 0.4844], ["Si", 0.3333, 0.8333, 0.4844], ["Si", 0.1667, 1.0, 0.4844], ["Si", 0.3333, 0.3333, 0.4844], ["Si", 0.5, 0.6667, 0.4844], ["Si", 0.5, 0.1667, 0.4844], ["Si", 0.6667, 0.5, 0.4844], ["Si", 0.8333, 0.8333, 0.4844], ["Si", 0.6667, 1.0, 0.4844], ["Si", 0.8333, 0.3333, 0.4844], ["Si", 0.0, 0.6667, 0.4844], ["Si", 0.0, 0.1667, 0.4844], ["C", 0.1667, 0.6667, 0.4708], ["C", 0.3333, 0.0, 0.4708], ["C", 0.1667, 0.1667, 0.4708], ["C", 0.3333, 0.5, 0.4708], ["C", 0.5, 0.8333, 0.4708], ["C", 0.5, 0.3333, 0.4708], ["C", 0.6667, 0.6667, 0.4708], ["C", 0.8333, 0.0, 0.4708], ["C", 0.6667, 0.1667, 0.4708], ["C", 0.8333, 0.5, 0.4708], ["C", 0.0, 0.8333, 0.4708], ["C", 0.0, 0.3333, 0.4708], ["Si", 0.1667, 0.6667, 0.4299], ["Si", 0.3333, 0.0, 0.4299], ["Si", 0.1667, 0.1667, 0.4299], ["Si", 0.3333, 0.5, 0.4299], ["Si", 0.5, 0.8333, 0.4299], ["Si", 0.5, 0.3333, 0.4299], ["Si", 0.6667, 0.6667, 0.4299], ["Si", 0.8333, 0.0, 0.4299], ["Si", 0.6667, 0.1667, 0.4299], ["Si", 0.8333, 0.5, 0.4299], ["Si", 0.0, 0.8333, 0.4299], ["Si", 0.0, 0.3333, 0.4299], ["C", 1.0, 0.5, 0.4164], ["C", 0.1667, 0.8333, 0.4164], ["C", 0.0, 0.0, 0.4164], ["C", 0.1667, 0.3333, 0.4164], ["C", 0.3333, 0.6667, 0.4164], ["C", 0.3333, 0.1667, 0.4164], ["C", 0.5, 0.5, 0.4164], ["C", 0.6667, 0.8333, 0.4164], ["C", 0.5, 1.0, 0.4164], ["C", 0.6667, 0.3333, 0.4164], ["C", 0.8333, 0.6667, 0.4164], ["C", 0.8333, 0.1667, 0.4164], ["Si", 1.0, 0.5, 0.3754], ["Si", 0.1667, 0.8333, 0.3754], ["Si", 0.0, 0.0, 0.3754], ["Si", 0.1667, 0.3333, 0.3754], ["Si", 0.3333, 0.6667, 0.3754], ["Si", 0.3333, 0.1667, 0.3754], ["Si", 0.5, 0.5, 0.3754], ["Si", 0.6667, 0.8333, 0.3754], ["Si", 0.5, 1.0, 0.3754], ["Si", 0.6667, 0.3333, 0.3754], ["Si", 0.8333, 0.6667, 0.3754], ["Si", 0.8333, 0.1667, 0.3754], ["C", 0.1667, 0.6667, 0.3617], ["C", 0.3333, 0.0, 0.3617], ["C", 0.1667, 0.1667, 0.3617], ["C", 0.3333, 0.5, 0.3617], ["C", 0.5, 0.8333, 0.3617], ["C", 0.5, 0.3333, 0.3617], ["C", 0.6667, 0.6667, 0.3617], ["C", 0.8333, 0.0, 0.3617], ["C", 0.6667, 0.1667, 0.3617], ["C", 0.8333, 0.5, 0.3617], ["C", 0.0, 0.8333, 0.3617], ["C", 0.0, 0.3333, 0.3617], ["H", 0.1667, 0.6667, 0.3385], ["H", 0.3333, 0.0, 0.3385], ["H", 0.1667, 0.1667, 0.3385], ["H", 0.3333, 0.5, 0.3385], ["H", 0.5, 0.8333, 0.3385], ["H", 0.5, 0.3333, 0.3385], ["H", 0.6667, 0.6667, 0.3385], ["H", 0.8333, 0.0, 0.3385], ["H", 0.6667, 0.1667, 0.3385], ["H", 0.8333, 0.5, 0.3385], ["H", 0.0, 0.8333, 0.3385], ["H", 0.0, 0.3333, 0.3385], ["Si", 0.0091, 0.502, 0.0002], ["Si", 0.168, 0.835, 0.0005], ["Si", 0.0014, 0.0035, 0.9995], ["Si", 0.1679, 0.3304, 0.9973], ["Si", 0.3353, 0.6653, 0.0015], ["Si", 0.3325, 0.163, 0.9995], ["Si", 0.5017, 0.5027, 0.9998], ["Si", 0.6676, 0.8424, 0.9998], ["Si", 0.4967, 0.9996, 0.0012], ["Si", 0.6671, 0.3334, 0.0075], ["Si", 0.8351, 0.6738, 0.9965], ["Si", 0.8308, 0.1782, 0.9974], ["C", 0.1692, 0.6693, 0.0143], ["C", 0.3328, 0.0004, 0.0144], ["C", 0.1688, 0.1669, 0.0132], ["C", 0.3339, 0.4975, 0.0136], ["C", 0.5, 0.8352, 0.0143], ["C", 0.4998, 0.3342, 0.0135], ["C", 0.6686, 0.6714, 0.0122], ["C", 0.8353, 0.0082, 0.0123], ["C", 0.664, 0.1658, 0.0148], ["C", 0.8365, 0.5034, 0.0115], ["C", 0.9997, 0.8346, 0.0129], ["C", 0.0023, 0.3341, 0.0131], ["Si", 0.1674, 0.667, 0.0547], ["Si", 0.3324, 0.9996, 0.0547], ["Si", 0.1666, 0.1665, 0.054], ["Si", 0.333, 0.4991, 0.0542], ["Si", 0.4997, 0.8333, 0.0547], ["Si", 0.4989, 0.3329, 0.0552], ["Si", 0.6674, 0.6684, 0.0537], ["Si", 0.8343, 0.0023, 0.0536], ["Si", 0.6662, 0.1655, 0.0556], ["Si", 0.8343, 0.5012, 0.0547], ["Si", 0.9994, 0.8336, 0.0539], ["Si", 0.0011, 0.3328, 0.0538], ["C", 0.1667, 0.5, 0.068], ["C", 0.3333, 0.8333, 0.068], ["C", 0.1667, 1.0, 0.068], ["C", 0.3333, 0.3333, 0.068], ["C", 0.5, 0.6667, 0.068], ["C", 0.5, 0.1667, 0.068], ["C", 0.6667, 0.5, 0.068], ["C", 0.8333, 0.8333, 0.068], ["C", 0.6667, 1.0, 0.068], ["C", 0.8333, 0.3333, 0.068], ["C", 0.0, 0.6667, 0.068], ["C", 0.0, 0.1667, 0.068], ["Si", 0.1667, 0.5, 0.1091], ["Si", 0.3333, 0.8333, 0.1091], ["Si", 0.1667, 1.0, 0.1091], ["Si", 0.3333, 0.3333, 0.1091], ["Si", 0.5, 0.6667, 0.1091], ["Si", 0.5, 0.1667, 0.1091], ["Si", 0.6667, 0.5, 0.1091], ["Si", 0.8333, 0.8333, 0.1091], ["Si", 0.6667, 1.0, 0.1091], ["Si", 0.8333, 0.3333, 0.1091], ["Si", 0.0, 0.6667, 0.1091], ["Si", 0.0, 0.1667, 0.1091], ["C", 0.1667, 0.6667, 0.1227], ["C", 0.3333, 0.0, 0.1227], ["C", 0.1667, 0.1667, 0.1227], ["C", 0.3333, 0.5, 0.1227], ["C", 0.5, 0.8333, 0.1227], ["C", 0.5, 0.3333, 0.1227], ["C", 0.6667, 0.6667, 0.1227], ["C", 0.8333, 0.0, 0.1227], ["C", 0.6667, 0.1667, 0.1227], ["C", 0.8333, 0.5, 0.1227], ["C", 0.0, 0.8333, 0.1227], ["C", 0.0, 0.3333, 0.1227], ["Si", 0.1667, 0.6667, 0.1636], ["Si", 0.3333, 0.0, 0.1636], ["Si", 0.1667, 0.1667, 0.1636], ["Si", 0.3333, 0.5, 0.1636], ["Si", 0.5, 0.8333, 0.1636], ["Si", 0.5, 0.3333, 0.1636], ["Si", 0.6667, 0.6667, 0.1636], ["Si", 0.8333, 0.0, 0.1636], ["Si", 0.6667, 0.1667, 0.1636], ["Si", 0.8333, 0.5, 0.1636], ["Si", 0.0, 0.8333, 0.1636], ["Si", 0.0, 0.3333, 0.1636], ["C", 1.0, 0.5, 0.1771], ["C", 0.1667, 0.8333, 0.1771], ["C", 0.0, 0.0, 0.1771], ["C", 0.1667, 0.3333, 0.1771], ["C", 0.3333, 0.6667, 0.1771], ["C", 0.3333, 0.1667, 0.1771], ["C", 0.5, 0.5, 0.1771], ["C", 0.6667, 0.8333, 0.1771], ["C", 0.5, 1.0, 0.1771], ["C", 0.6667, 0.3333, 0.1771], ["C", 0.8333, 0.6667, 0.1771], ["C", 0.8333, 0.1667, 0.1771], ["Si", 1.0, 0.5, 0.2181], ["Si", 0.1667, 0.8333, 0.2181], ["Si", 0.0, 0.0, 0.2181], ["Si", 0.1667, 0.3333, 0.2181], ["Si", 0.3333, 0.6667, 0.2181], ["Si", 0.3333, 0.1667, 0.2181], ["Si", 0.5, 0.5, 0.2181], ["Si", 0.6667, 0.8333, 0.2181], ["Si", 0.5, 1.0, 0.2181], ["Si", 0.6667, 0.3333, 0.2181], ["Si", 0.8333, 0.6667, 0.2181], ["Si", 0.8333, 0.1667, 0.2181], ["C", 0.1667, 0.6667, 0.2318], ["C", 0.3333, 0.0, 0.2318], ["C", 0.1667, 0.1667, 0.2318], ["C", 0.3333, 0.5, 0.2318], ["C", 0.5, 0.8333, 0.2318], ["C", 0.5, 0.3333, 0.2318], ["C", 0.6667, 0.6667, 0.2318], ["C", 0.8333, 0.0, 0.2318], ["C", 0.6667, 0.1667, 0.2318], ["C", 0.8333, 0.5, 0.2318], ["C", 0.0, 0.8333, 0.2318], ["C", 0.0, 0.3333, 0.2318], ["H", 0.1667, 0.6667, 0.2549], ["H", 0.3333, 0.0, 0.2549], ["H", 0.1667, 0.1667, 0.2549], ["H", 0.3333, 0.5, 0.2549], ["H", 0.5, 0.8333, 0.2549], ["H", 0.5, 0.3333, 0.2549], ["H", 0.6667, 0.6667, 0.2549], ["H", 0.8333, 0.0, 0.2549], ["H", 0.6667, 0.1667, 0.2549], ["H", 0.8333, 0.5, 0.2549], ["H", 0.0, 0.8333, 0.2549], ["H", 0.0, 0.3333, 0.2549], ["Lu", 0.1802, 0.4941, 0.9355], ["O", 0.659, 0.3237, 0.6306], ["La", 0.3656, 0.3209, 0.931], ["Lu", 0.678, 0.7591, 0.7103], ["La", 0.3413, 0.2701, 0.663], ["N", 0.1707, 0.3222, 0.9602], ["La", 0.2923, 0.8124, 0.6623], ["O", 0.5985, 0.5394, 0.6941], ["O", 0.5656, 0.1879, 0.7459], ["Lu", 0.0874, 0.2512, 0.7744], ["O", 0.4822, 0.7524, 0.6945], ["N", 0.145, 0.2355, 0.8194], ["La", 0.0305, 0.3274, 0.8502], ["O", 0.329, 0.1449, 0.6267], ["La", 0.9023, 0.5044, 0.7969], ["N", 0.2406, 0.8163, 0.7467], ["O", 0.855, 0.9076, 0.9093], ["Lu", 0.0274, 0.8898, 0.6588], ["O", 0.4802, 0.4192, 0.8588], ["O", 0.8737, 0.537, 0.7433], ["O", 0.9916, 0.5059, 0.6299], ["La", 0.6411, 0.7012, 0.9327], ["O", 0.7531, 0.9931, 0.725], ["La", 0.3956, 0.5813, 0.8663], ["O", 0.1201, 0.3451, 0.8971], ["N", 0.6489, 0.3953, 0.7966], ["O", 0.4562, 0.0239, 0.6885], ["La", 0.2924, 0.7979, 0.7966], ["La", 0.4956, 0.9342, 0.7291], ["O", 0.549, 0.9394, 0.7828], ["O", 0.352, 0.0775, 0.7988], ["O", 0.889, 0.2738, 0.7836], ["La", 0.6599, 0.3578, 0.8665], ["N", 0.0589, 0.3027, 0.7258], ["N", 0.1738, 0.0661, 0.695], ["O", 0.8472, 0.691, 0.63], ["O", 0.4659, 0.9684, 0.627], ["La", 0.8354, 0.2881, 0.7318], ["O", 0.6104, 0.7951, 0.8715], ["O", 0.6242, 0.146, 0.8394], ["N", 0.8387, 0.6766, 0.959], ["O", 0.6636, 0.8575, 0.9646], ["Lu", 0.8198, 0.8032, 0.8684], ["O", 0.1842, 0.3219, 0.6281], ["La", 0.9391, 0.1449, 0.931], ["La", 0.6516, 0.1192, 0.6551], ["O", 0.6455, 0.8243, 0.6307], ["O", 0.1748, 0.8409, 0.9652], ["O", 0.6084, 0.3394, 0.9193], ["Lu", 0.6251, 0.0088, 0.8717], ["Lu", 0.5858, 0.1589, 0.7948], ["La", 0.7562, 0.9074, 0.7808], ["O", 0.8569, 0.1802, 0.6293], ["La", 0.3439, 0.8241, 0.9335], ["Lu", 0.0261, 0.7432, 0.7251], ["Lu", 0.4866, 0.6387, 0.6538], ["O", 0.0502, 0.694, 0.6831], ["O", 0.8924, 0.8273, 0.6996], ["O", 0.6413, 0.6941, 0.7531], ["O", 0.8388, 0.8782, 0.8239], ["N", 0.4711, 0.9969, 0.9006], ["O", 0.999, 0.0094, 0.6286], ["O", 0.8205, 0.3257, 0.6832], ["La", 0.0729, 0.6823, 0.8637], ["O", 0.1568, 0.8411, 0.6284], ["La", 0.0915, 0.9855, 0.8192], ["O", 0.3255, 0.6547, 0.6295], ["N", 0.2173, 0.5913, 0.8363], ["O", 0.0554, 0.8962, 0.868], ["O", 0.004, 0.0048, 0.9639], ["O", 0.393, 0.5781, 0.9155], ["O", 0.0268, 0.5109, 0.9652], ["La", 0.0359, 0.8692, 0.9301], ["O", 0.4943, 0.0043, 0.966], ["N", 0.3425, 0.3463, 0.7586], ["O", 0.5084, 0.4938, 0.9644], ["La", 0.2976, 0.4974, 0.7251], ["O", 0.5042, 0.4844, 0.629], ["Lu", 0.9879, 0.0647, 0.7169], ["La", 0.7932, 0.5185, 0.663], ["La", 0.3983, 0.3372, 0.811], ["O", 0.0669, 0.7508, 0.8121], ["O", 0.8179, 0.6187, 0.8884], ["La", 0.6104, 0.4523, 0.7477], ["O", 0.3443, 0.1643, 0.9642], ["O", 0.1051, 0.6485, 0.9124], ["O", 0.2914, 0.4618, 0.6785], ["O", 0.7804, 0.1822, 0.8969], ["O", 0.337, 0.6583, 0.9664], ["N", 0.8078, 0.2059, 0.9614], ["La", 0.0502, 0.371, 0.6584], ["La", 0.8548, 0.5007, 0.9339], ["N", 0.026, 0.0299, 0.7619], ["Lu", 0.6194, 0.153, 0.9324], ["La", 0.2901, 0.0931, 0.7424], ["O", 0.8929, 0.4537, 0.847]]}, "definitions": "The barrier for holes is the channel's valence edge less the insulator's, and that for electrons is the insulator's conduction edge less the channel's. By our own rule, the glass's valence edge passes over one filled level for every 20 anions, which in oxides usually puts it 0.2 to 0.7 eV under the highest, and with nitrogen can put it further. Its conduction edge passes over up to as many empty levels that are spread over fewer than ten atoms.", "notes_on_the_results": {"caveats": ["Half or more of this design's stacks partly crystallised, so its mean barriers aren't those of a wholly amorphous insulator."]}, "run_times": ["r²SCAN and HSE06 on the channel's crystal (8 atoms): 8 s on 16 vCPUs (Intel Xeon).", "melt, quench and vibrations of the glass with PET-MAD, 6 runs (95 atoms): 1,279 to 1,989 s each on 4 vCPUs (AMD EPYC).", "r²SCAN relaxation of the glass in the DFT code, 6 runs (95 atoms): 435 to 1,860 s each on 16 vCPUs (Intel Xeon).", "levels of the glass in the DFT code, once with HSE06 and twice with dielectric-dependent PBE0, 6 runs (95 atoms): 845 to 1,136 s each on 16 vCPUs (Intel Xeon).", "melt and quench of the insulator on the channel with PET-MAD, 10 runs (264 atoms): 1,135 to 1,459 s each on 16 vCPUs (AMD EPYC).", "r²SCAN relaxation of the stack in the DFT code, 10 runs (360 atoms): 376 to 1,543 s each on 16 vCPUs (Intel Xeon)."]}